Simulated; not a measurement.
{"formula": "YNi2Al10", "space_group": "Cmcm", "property": "electric field gradients and quadrupole couplings", "method": {"name": "r²SCAN", "program": "our DFT code", "known_error": "In our tests on 74 crystals, 83 quadrupole couplings of various elements lay typically 10% from the measured ones, and within 25% four times in five, though small ones can be far off."}, "notes": ["The gradients are for atoms at rest. Vzz is the tensor's principal value of largest size. A coupling is the size of eQVzz/h, for the isotope's tabulated quadrupole moment Q (Stone, IAEA, INDC(NDS)-0833, 2021). A site's number counts its element's sites in the structure's order.", "The gradient at Ni is less sure than the known error says. In our repeats of gradients over 0.3 × 10²¹ V/m² that passed our other checks, our DFT code's and VASP's sizes differed by over a quarter at 17 of 48 sites of Ni and 12 of 44 of Ir, against 4% of all others."], "caution": "Some of these results are doubtful; see the notes after them.", "structure": {"cell": {"a": 8.87, "b": 10.039, "c": 9.064}, "sites": [["Y", "4c", 0, 0.122, 0.25], ["Ni", "8d", 0.25, 0.25, 0], ["Al", "8e", 0.2226, 0, 0], ["Al", "8f", 0, 0.1603, 0.5991], ["Al", "8f", 0, 0.3816, 0.0603], ["Al", "8g", 0.1463, 0.6214, 0.25], ["Al", "8g", 0.2349, 0.3642, 0.25]], "relaxed_in": "r²SCAN", "starting_structure": "a guess, made by putting other elements into another crystal's structure, and relaxing or resizing it with learned potentials"}, "values": {"sites": {"Y": {"Vzz_1e21_V_per_m2": 1.55, "asymmetry": 0.56}, "Ni": {"Vzz_1e21_V_per_m2": -0.94, "asymmetry": 0.89, "isotope": "61Ni", "quadrupole_coupling_size_MHz": 3.7, "highest_NQR_line_MHz": 2.08}, "Al1": {"Vzz_1e21_V_per_m2": -1.77, "asymmetry": 0.38, "Vzz_axis": "along b (towards a neighbouring Ni)", "isotope": "27Al", "quadrupole_coupling_size_MHz": 6.27, "highest_NQR_line_MHz": 1.83}, "Al2": {"Vzz_1e21_V_per_m2": 1.59, "asymmetry": 0.45, "Vzz_axis": "at 89° to its shortest bond (to Ni)", "isotope": "27Al", "quadrupole_coupling_size_MHz": 5.64, "highest_NQR_line_MHz": 1.63}, "Al3": {"Vzz_1e21_V_per_m2": 1.77, "asymmetry": 0.27, "Vzz_axis": "at 82° to its shortest bond (to Al)", "isotope": "27Al", "quadrupole_coupling_size_MHz": 6.29, "highest_NQR_line_MHz": 1.86}, "Al4": {"Vzz_1e21_V_per_m2": 1.31, "asymmetry": 0.85, "Vzz_axis": "along c", "isotope": "27Al", "quadrupole_coupling_size_MHz": 4.65, "highest_NQR_line_MHz": 1.26}, "Al5": {"Vzz_1e21_V_per_m2": 1.13, "asymmetry": 0.41, "Vzz_axis": "at 89° to its shortest bond (to Ni)", "isotope": "27Al", "quadrupole_coupling_size_MHz": 4.02, "highest_NQR_line_MHz": 1.17}}}, "ground_state": {"method": "r²SCAN", "program": "our DFT code", "energy_above_hull_meV_per_atom": 63, "magnetic_order": "none"}, "notes_on_the_results": {"notes": ["By Löwdin's projections, Al1's p orbital along the axis of Vzz holds 0.84 electrons, and the two across it 0.70 each on average; Al2's p orbital along the axis of Vzz holds 0.70 electrons, and the two across it 0.80 each on average; Al3's p orbital along the axis of Vzz holds 0.67 electrons, and the two across it 0.76 each on average. These counts move charge from anions to cations, so they compare only between sites with like neighbours, and to about 0.03 electron. In our tests an imbalance of under 0.2 electron followed the gradient poorly.", "At Y and Ni, a coarser mesh of k-points may change the gradient by up to a quarter, or by 0.04 × 10²¹ V/m² where it is small.", "Where the asymmetry is near 1, Vzz's sign and axis say little."]}, "run_times": {"this_property": ["Our DFT code, r²SCAN single point with electric field gradients, 2 runs (26 atoms): 11 s (128 k-points) and 21 s (256 k-points) on 16 vCPUs (AMD EPYC).", "Our DFT code, r²SCAN single point (26 atoms, 240 k-points): 20 s on 16 vCPUs (AMD EPYC).", "Together these used 14 vCPU-minutes."]}}